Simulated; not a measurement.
{"formula": "C4H5N3S", "space_group": "P-1", "property": "relaxed structure and formation energy", "method": {"name": "r²SCAN+rVV10", "program": "dft", "known_error": "On molecular and organic crystals with hydrogen in our tests, none with a Hubbard U, it put 14 formation energies 0.1 eV per atom below their measured enthalpies, and made volumes 5% too small, on average. Its competing phases and elements may have used any of our builds. Put on one zero, their energies agreed within 0.13 meV per atom in nine of ten, but about one magnetic run in fifty ended in another state."}, "notes": ["The hull is built from a list of measured and predicted phases of these elements, in the same method. Most of those were relaxed by a learned potential and then loosely by DFT, which in a few left the potential's cell as it was.", "The formation energy leaves out zero-point energy, which matters with so much hydrogen, and in our tests those of compounds rich in N–H bonds lay 0.06 to 0.19 eV per atom below their measured enthalpies.", "The cohesive energy is relative to free atoms, and not to free molecules.", "An organic compound can lie far above the hull and still keep, since its bonds change only over high barriers.", "A label such as C1 counts that element's sites, in the structure's order.", "The formation energy is relative to graphite, H₂ molecules, N₂ molecules and orthorhombic S₈.", "In a crystal of molecules, the gap in r²SCAN+rVV10 was typically 35 to 45% narrower than by G₀W₀ in our tests."], "caution": "Some of these results are doubtful; see the notes after them.", "structure": {"cell": {"a": 6.462, "b": 6.442, "c": 6.654, "alpha": 80.82, "beta": 80.93, "gamma": 83.18}, "sites": [["C", "2i", 0.0588, 0.1603, 0.1916], ["C", "2i", 0.1883, 0.3194, 0.2481], ["C", "2i", 0.3588, 0.2948, 0.7286], ["C", "2i", 0.4312, 0.015, 0.2544], ["H", "2i", 0.055, 0.1788, 0.0266], ["H", "2i", 0.1002, 0.8329, 0.7267], ["H", "2i", 0.1354, 0.352, 0.4056], ["H", "2i", 0.1777, 0.4672, 0.1431], ["H", "2i", 0.4746, 0.6885, 0.7607], ["N", "2i", 0.3146, 0.4766, 0.7271], ["N", "2i", 0.3828, 0.0914, 0.7319], ["N", "2i", 0.4049, 0.2241, 0.2296], ["S", "2i", 0.1949, 0.9023, 0.2682]], "relaxed_in": "r²SCAN+rVV10", "before_relaxation": {"source": "a measured one from the Crystallography Open Database", "space_group": "P-1", "cell": {"a": 6.456, "b": 6.558, "c": 6.791, "alpha": 83.28, "beta": 81.53, "gamma": 82.12}, "sites": [["C", "2i", 0.0574, 0.1574, 0.2008], ["C", "2i", 0.1853, 0.3129, 0.261], ["C", "2i", 0.3593, 0.2937, 0.7399], ["C", "2i", 0.434, 0.0138, 0.2539], ["H", "2i", 0.0483, 0.1789, 0.0584], ["H", "2i", 0.0843, 0.83, 0.7268], ["H", "2i", 0.1384, 0.3415, 0.3985], ["H", "2i", 0.17, 0.4417, 0.1752], ["H", "2i", 0.4931, 0.7086, 0.7836], ["N", "2i", 0.3225, 0.471, 0.7411], ["N", "2i", 0.3775, 0.0906, 0.7387], ["N", "2i", 0.4033, 0.2184, 0.2385], ["S", "2i", 0.1992, 0.9055, 0.2659]]}}, "values": {"formation_energy_eV_per_atom": -0.005, "energy_above_hull_meV_per_atom": 209, "cohesive_energy_eV_per_atom": 4.62, "band_gap_eV": 3.98, "gap_is_direct": false, "least_direct_gap_eV": 4.01, "density_g_per_cm3": 1.57, "volume_Å3_per_atom": 10.34, "magnetic_order": "none", "dimensions_of_bonding": 0, "is_polar": false, "nearest_neighbours_Å": {"H–N": 1.03, "C–H": 1.08, "C–N": 1.17, "C–S": 1.75}, "neighbours": {"C1": "2 H at 1.08 and 1.09 Å (110° apart), 1 C at 1.52 Å and 1 S at 1.82 Å (C–C–S 105°)", "C2": "2 H at 1.09 and 1.10 Å (109° apart), 1 N at 1.46 Å and 1 C at 1.52 Å (N–C–C 106°)", "C3": "2 N at 1.17 and 1.30 Å (173° apart)", "C4": "2 N at 1.32 Å (122° apart) and 1 S at 1.75 Å", "H1, H2, H3 and H4": "1 C at 1.08 to 1.10 Å", "H5": "1 N at 1.03 Å, facing 1 N at 1.87 Å (N–H···N 165°)", "N1": "1 C at 1.17 Å", "N2": "2 C at 1.30 and 1.32 Å (121° apart)", "N3": "1 H at 1.03 Å and 2 C at 1.32 and 1.46 Å (C–N–C 116°)", "S": "2 C at 1.75 and 1.82 Å (91° apart)"}, "lowest_mixture_of_other_formulas": [{"formula": "C3H6N6", "space_group": "P2_1/c", "share_of_atoms": 0.449, "formation_energy_eV_per_atom": -0.23}, {"formula": "C", "share_of_atoms": 0.218}, {"formula": "(NH4)2S5", "space_group": "P2_1/c", "share_of_atoms": 0.192, "formation_energy_eV_per_atom": -0.3, "structure_is_from": "the Materials Project"}, {"formula": "(NH4)2S", "space_group": "Fm-3m", "share_of_atoms": 0.141, "formation_energy_eV_per_atom": -0.377, "structure_is_from": "OQMD"}], "energy_above_that_mixture_meV_per_atom": 209}, "measured": ["Measured at 113 K: a = 6.456 Å, b = 6.558 Å, c = 6.791 Å, α = 83.28°, β = 81.53° and γ = 82.12° (Chen and Xu, Acta Crystallographica E, 2010; COD 2226802). The relaxed volume is 4.1% smaller. In the measured cell, the relaxed fractional coordinates put every atom but H within 0.12 Å of its measured place, and every H within 0.27 Å. A measured place of H is often rough, above all where it was found with X-rays, which hardly see H and put it too near the atom that it is bonded to.", "Measured: volume 10.78 Å³/atom (113 K, diffraction)."], "notes_on_the_results": {"notes": ["DFT reaches this structure both by itself and after a learned potential has taken the relaxation's first steps. No distortion of lower symmetry was looked for, except any that an order of spins or orbitals brings, so the crystal may be unstable against one.", "The strongest bonds, judged by their lengths, form separate C₄H₅N₃S groups, and the shortest contact between those is H–N at 1.87 Å. Between atoms other than H it is N–N at 2.87 Å.", "Learned potentials relaxed some other structures of this formula and put them higher, and DFT didn't calculate them, so one may still be lower.", "No moments survive from a start with parallel spins.", "The band gap is indirect, from the zone-boundary point k = (0, 0, 0.5) to the zone-boundary point k = (0.5, 0.5, 0). The least direct gap lies at the zone-boundary point k = (0.5, 0.5, 0). Here k is in the reciprocal axes of the conventional cell."]}, "run_times": {"relaxation_and_ground_state": ["The learned potential PET-MAD, first guess at the structure, which DFT may not use (26 atoms): 15 s on 4 vCPUs (Intel Xeon).", "r²SCAN+rVV10 single point, 2 runs (26 atoms, 36 k-points, spin-polarised): 7 to 10 s each on 16 vCPUs (AMD EPYC).", "r²SCAN+rVV10 relaxation, 5 runs (26 atoms): from 8 s (48 k-points, 2 steps) to 20 s (36 k-points, 15 steps) on 16 vCPUs (AMD EPYC), summing to 68 s.", "r²SCAN+rVV10 single point with band energies, 2 runs (26 atoms, 48 k-points): 7 s (bands at 61 k-points) and 10 s (bands at 155 k-points) on 16 vCPUs (AMD EPYC).", "Together these used 28 vCPU-minutes."]}}